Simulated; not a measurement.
{"formula": "Ca2NiRhGa", "space_group": "Imm2", "property": "electric field gradients and quadrupole couplings", "method": {"name": "r²SCAN", "program": "our DFT code", "known_error": "In our tests on 74 crystals, 83 quadrupole couplings of various elements lay typically 10% from the measured ones, and within 25% four times in five, though small ones can be far off."}, "notes": ["The gradients are for atoms at rest. Vzz is the tensor's principal value of largest size. A coupling is the size of eQVzz/h, for the isotope's tabulated quadrupole moment Q (Stone, IAEA, INDC(NDS)-0833, 2021).", "The gradient at Ni is less sure than the known error says. In our repeats of gradients over 0.3 × 10²¹ V/m² that passed our other checks, our DFT code's and VASP's sizes differed by over a quarter at 17 of 48 sites of Ni and 12 of 44 of Ir, against 4% of all others."], "caution": "Some of these results are doubtful; see the notes after them.", "structure": {"cell": {"a": 4.039, "b": 8.84, "c": 5.524}, "sites": [["Ca", "4d", 0, 0.3021, 0], ["Ni", "2a", 0, 0, 0.2524], ["Rh", "2a", 0, 0, 0.7404], ["Ga", "2b", 0, 0.5, 0.5045]], "relaxed_in": "r²SCAN", "starting_structure": "a calculated one from the Open Quantum Materials Database"}, "values": {"sites": {"Ca": {"Vzz_1e21_V_per_m2": -2.78, "asymmetry": 0.67, "isotope": "43Ca", "quadrupole_coupling_size_MHz": 2.74, "highest_NQR_line_MHz": 0.56}, "Ni": {"Vzz_1e21_V_per_m2": -5.89, "asymmetry": 0.32, "isotope": "61Ni", "quadrupole_coupling_size_MHz": 23.1, "highest_NQR_line_MHz": 11.7}, "Rh": {"Vzz_1e21_V_per_m2": -11.1, "asymmetry": 0.56}, "Ga": {"Vzz_1e21_V_per_m2": 11.6, "asymmetry": 0.33, "Vzz_axis": "along b", "isotope": "69Ga", "quadrupole_coupling_size_MHz": 47.9, "highest_NQR_line_MHz": 24.4}}}, "ground_state": {"method": "r²SCAN", "program": "our DFT code", "energy_above_hull_meV_per_atom": 3, "magnetic_order": "none"}, "notes_on_the_results": {"notes": ["By Löwdin's projections, Ga's p orbital along the axis of Vzz holds 0.77 electrons, and the two across it 0.86 each on average. These counts move charge from anions to cations, so they compare only between sites with like neighbours, and to about 0.03 electron. In our tests an imbalance of under 0.2 electron followed the gradient poorly.", "At Ca, Ni and Rh, a coarser mesh of k-points may change the gradient by up to a quarter, or by 0.04 × 10²¹ V/m² where it is small."]}, "run_times": {"this_property": ["Our DFT code, r²SCAN single point with electric field gradients (5 atoms, 4,000 k-points): 27 s on 16 vCPUs (AMD EPYC).", "Our DFT code, r²SCAN single point with electric field gradients (5 atoms, 1,920 k-points): 55 s on 4 vCPUs (AMD EPYC).", "Our DFT code, r²SCAN single point (5 atoms, 864 k-points): 41 s on 4 vCPUs (AMD EPYC).", "Together these used 14 vCPU-minutes."]}}